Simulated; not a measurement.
{"formula": "Zr2Zn3Al", "space_group": "Pmm2", "property": "orbital make-up of the electronic states", "method": {"name": "r²SCAN, with Löwdin's projections of the states", "program": "our DFT code", "known_error": "In our tests on 61 crystals, our DFT code and VASP agreed within 0.05 eV on a centre and 1 point on a share nine times in ten, but another choice of orbitals often changes a share by 10 to 60% of itself, and typically moves a centre by 0.1 eV, or by 0.3 for an early metal's d and 0.7 for a metal's p."}, "notes": ["Our DFT code projects the states on free atoms' orbitals, made orthogonal by Löwdin's method, and our own script averages over energy, so counts and shares are approximate.", "A shell's centre is the mean energy of the middle 80% of its filled states, over all its element's atoms, and its marks are the means around their 10% and 90% points. Its count includes its share of the bonds, so a formally empty shell has one too.", "In our tests against measurement (in arXiv:1505.05245 and arXiv:2007.11150), r²SCAN put the d states of Zn and Cd 1.6 to 3.2 eV too high.", "Energies are from the Fermi level, and states are counted down to −17 eV. A shell may have gaps between its marks, so its centre is a mean and needn't be a level. Weight in a distant band can pull a mark far out, and the centre too.", "Densities of states are of both spins, and are converged to about 5%, except beside narrow peaks and in dips. Those at the Fermi level are averaged over about 0.1 eV, so beside a steep edge they take in its tail.", "The rest of the states lies in shells that aren't named, such as most elements' outer s, or in no orbital, as between the atoms. Most metals' empty p shells aren't projected on, so their neighbours' counts and shares take in part of that weight."], "structure": {"cell": {"a": 3.231, "b": 4.301, "c": 7.438}, "sites": [["Zr", "1a", 0, 0, 0], ["Zr", "1b", 0, 0.5, 0.4963], ["Zn", "1c", 0.5, 0, 0.3308], ["Zn", "1c", 0.5, 0, 0.662], ["Zn", "1d", 0.5, 0.5, 0.1673], ["Al", "1d", 0.5, 0.5, 0.8314]], "relaxed_in": "r²SCAN", "starting_structure": "a calculated one from the Alexandria database"}, "values": {"filled_shells": {"Zr 4d": {"electrons_per_atom": 3.5, "centre_eV": -1.77, "lower_mark_eV": -5.4, "upper_mark_eV": -0.3}, "Zn 3d": {"electrons_per_atom": 9.9, "centre_eV": -7.29, "lower_mark_eV": -7.7, "upper_mark_eV": -6.8}, "Al 3p": {"electrons_per_atom": 2.8, "centre_eV": -2.72, "lower_mark_eV": -6.5, "upper_mark_eV": -0.8}}, "states_at_the_fermi_level_per_eV_per_atom": 0.46, "mean_states_per_eV_per_atom_in_ranges_from_the_fermi_level": {"−1.5 to 0 eV": 0.67, "−0.3 to 0 eV": 0.56, "0 to 0.3 eV": 0.4, "0 to 1.5 eV": 0.36}, "shares_at_the_fermi_level_percent": {"Zr 4d": 76, "Al 3p": 6, "Zn 3d": 2, "the rest": 17}, "states_at_the_fermi_level_per_eV_per_atom_of_its_element": {"Zr 4d": 1.05, "Zn 3d": 0.018, "Al 3p": 0.16}}, "ground_state": {"method": "r²SCAN", "program": "our DFT code", "energy_above_hull_meV_per_atom": 12, "magnetic_order": "none"}, "notes_on_the_results": {"notes": ["Within 1.5 eV of the Fermi level the density of states, per eV and atom and averaged over about 0.1 eV, is highest (0.98) at −0.80 eV. It stays above half of that from −2.12 to −0.03 eV, which reaches beyond those 1.5 eV. Within 1.5 eV of the Fermi level it is lowest (0.27) at +0.70 eV."]}, "run_times": {"this_property": ["Our DFT code, r²SCAN single point with density of states (6 atoms, 440 k-points, 2,700-point k-mesh for the density of states): 31 s on 16 vCPUs (AMD EPYC)."]}}